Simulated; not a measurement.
{"formula": "Ag3NbS4", "space_group": "P-43m", "property": "band gap", "method": {"name": "HSE06, without phonons or spin–orbit coupling, but for the values that name the coupling", "program": "dft", "known_error": "In our tests on nine compounds of Cu with an early transition metal, HSE06 was usually too wide, by 0.3 eV on average, and in two such oxides of Ag it was within 0.25."}, "notes": ["HSE06's band edges were sought on its k-mesh, at points where the ground state's bands lie at or near their edges, and where its own levels pointed to a narrower gap. So a place that symmetry doesn't fix is usually taken from those bands, and is only rough.", "Coordinates of k are in the reciprocal axes of the conventional cell."], "values": {"band_gap_eV": 2.56, "gap_type": "indirect", "valence_top_at": "R", "conduction_bottom_at": "X", "least_direct_gap_eV": 2.89, "least_direct_gap_at": "near k = (0.5, 0.5, 0.33)", "band_gap_with_spin_orbit_eV": 2.51}, "structure": {"cell": {"a": 5.988}, "sites": [["Ag", "3c", 0, 0.5, 0.5], ["Nb", "1b", 0.5, 0.5, 0.5], ["S", "4e", 0.2741, 0.2741, 0.2741]], "relaxed_in": "r²SCAN+rVV10", "starting_structure": "a calculated one, made by putting other elements into a structure from the Materials Project or the Crystallography Open Database and relaxing it with the learned potential PET-OMat"}, "ground_state": {"method": "r²SCAN+rVV10", "program": "dft", "energy_above_hull_meV_per_atom": 41, "band_gap_eV": 1.84, "magnetic_order": "none"}, "notes_on_the_results": {"notes": ["The gap with spin–orbit coupling is HSE06's, less the 0.05 eV that the coupling takes from the gap in r²SCAN on this structure."]}, "run_times": {"this_property": ["HSE06 single point with band energies (8 atoms, 54 k-points, bands at 3 k-points): 23 s on 16 vCPUs (AMD EPYC).", "r²SCAN single point, 2 runs (8 atoms): 8 s (54 k-points) and 12 s (256 k-points) on 4 vCPUs (AMD EPYC).", "r²SCAN single point with band energies, 2 runs (8 atoms, 54 k-points): 11 s (bands at 19 k-points) and 13 s (bands at 13 k-points) on 4 vCPUs (AMD EPYC).", "r²SCAN+SOC single point with band energies (8 atoms, 54 k-points, with a search for the band edges over many further k-points): 20 s on 16 vCPUs (AMD EPYC).", "Together these used 14 vCPU-minutes.", "Of these, the runs added for a study of the band edges with spin–orbit coupling (methods run: r²SCAN, r²SCAN+SOC) used 8.3 vCPU-minutes.", "A calculation may also rest on runs that weren't added for it."]}}